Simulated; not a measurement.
{"formula": "Ti7Sn3O20", "space_group": "Cmmm", "property": "shifts of the vibrations at Γ with pressure", "method": {"name": "harmonic modes at Γ, from force constants by perturbation theory in r²SCAN, in cells with 2% less and more volume, with the shape and atoms relaxed", "program": "The DFT code, with our own scripts for the modes and their slopes", "known_error": "In our tests on 14 insulators without moments, half of 62 measured slopes, all under 10 cm⁻¹ per GPa, were met within 0.4, and nine in ten within 1.1."}, "notes": ["A Grüneisen parameter is −d ln ν/d ln V, and a slope is that times the frequency over the bulk modulus, both at zero pressure and 0 K.", "A line whose frequency is imaginary or zero is given no shift.", "In our tests, two codes' Grüneisen parameters differed by up to 0.15 for lines above 170 cm⁻¹, and mostly by up to 0.4 for those from 90 to 150, and none under 90 was compared. For a line near 90 cm⁻¹ that pressure softens fast, they were −5.9 and −4.4.", "Polar modes are taken at their transverse frequencies.", "A negative frequency is an imaginary one.", "Wavevectors q are in the reciprocal axes of the conventional cell.", "The values leave out spin–orbit coupling.", "The remaining notes are on the crystal's structure and ground state.", "The gap in r²SCAN is typically 20 to 30% too narrow, by our tests."], "caution": "Some of these results are doubtful; see the notes after them.", "values": {"highest_mode_slope_cm-1_per_GPa": null, "highest_mode_gruneisen_parameter": null, "least_gruneisen_parameter_of_modes_from_50_cm-1": null, "modes": [{"frequency_cm-1": -78, "symmetry": "B2u", "allowed_in": "infrared", "gruneisen_parameter": null, "slope_cm-1_per_GPa": null, "kinetic_energy_and_motion": "Ti 87%; stretches Ti–O"}, {"frequency_cm-1": -75, "symmetry": "B3u", "allowed_in": "infrared", "gruneisen_parameter": null, "slope_cm-1_per_GPa": null, "kinetic_energy_and_motion": "Ti 98%; stretches Ti–O"}, {"frequency_cm-1": -42, "symmetry": "B2g", "allowed_in": "Raman", "gruneisen_parameter": null, "slope_cm-1_per_GPa": null, "kinetic_energy_and_motion": "Ti 99%"}, {"frequency_cm-1": -41, "symmetry": "B3g", "allowed_in": "Raman", "gruneisen_parameter": null, "slope_cm-1_per_GPa": null, "kinetic_energy_and_motion": "Ti 100%"}, {"frequency_cm-1": 85, "symmetry": "B2g", "allowed_in": "Raman", "gruneisen_parameter": null, "slope_cm-1_per_GPa": null, "kinetic_energy_and_motion": "Sn 49%, Ti 37%"}, {"frequency_cm-1": 94, "symmetry": "B3g", "allowed_in": "Raman", "gruneisen_parameter": null, "slope_cm-1_per_GPa": null, "kinetic_energy_and_motion": "Sn 70%"}, {"frequency_cm-1": 95, "symmetry": "B2u", "allowed_in": "infrared", "gruneisen_parameter": null, "slope_cm-1_per_GPa": null, "kinetic_energy_and_motion": "Sn 60%, Ti 23%, O 16%"}, {"frequency_cm-1": 97, "symmetry": "B3u", "allowed_in": "infrared", "gruneisen_parameter": null, "slope_cm-1_per_GPa": null, "kinetic_energy_and_motion": "Sn 69%, O 18%"}, {"frequency_cm-1": 130, "symmetry": "B1u", "allowed_in": "infrared", "gruneisen_parameter": null, "slope_cm-1_per_GPa": null, "kinetic_energy_and_motion": "Ti 53%, Sn 41%"}, {"frequency_cm-1": 140, "symmetry": "B1g", "allowed_in": "Raman", "gruneisen_parameter": null, "slope_cm-1_per_GPa": null, "kinetic_energy_and_motion": "O 100%"}, {"frequency_cm-1": 147, "symmetry": "B3u", "allowed_in": "infrared", "gruneisen_parameter": null, "slope_cm-1_per_GPa": null, "kinetic_energy_and_motion": "Ti 58%, O 41%; stretches Ti–O"}, {"frequency_cm-1": 170, "symmetry": "Au", "allowed_in": "neither Raman nor infrared", "gruneisen_parameter": null, "slope_cm-1_per_GPa": null, "kinetic_energy_and_motion": "O 100%"}, {"frequency_cm-1": 174, "symmetry": "B2u", "allowed_in": "infrared", "gruneisen_parameter": null, "slope_cm-1_per_GPa": null, "kinetic_energy_and_motion": "O 55%, Ti 27%, Sn 19%"}, {"frequency_cm-1": 177, "symmetry": "B1g", "allowed_in": "Raman", "gruneisen_parameter": null, "slope_cm-1_per_GPa": null, "kinetic_energy_and_motion": "O 100%"}, {"frequency_cm-1": 187, "symmetry": "Ag", "allowed_in": "Raman", "gruneisen_parameter": null, "slope_cm-1_per_GPa": null, "kinetic_energy_and_motion": "Sn 69%, O 20%"}, {"frequency_cm-1": 193, "symmetry": "B1u", "allowed_in": "infrared", "gruneisen_parameter": null, "slope_cm-1_per_GPa": null, "kinetic_energy_and_motion": "Ti 42%, Sn 35%, O 23%"}, {"frequency_cm-1": 201, "symmetry": "B3u", "allowed_in": "infrared", "gruneisen_parameter": null, "slope_cm-1_per_GPa": null, "kinetic_energy_and_motion": "O 82%"}, {"frequency_cm-1": 219, "symmetry": "B2u", "allowed_in": "infrared", "gruneisen_parameter": null, "slope_cm-1_per_GPa": null, "kinetic_energy_and_motion": "Ti 46%, O 31%, Sn 23%"}, {"frequency_cm-1": 223, "symmetry": "B3g", "allowed_in": "Raman", "gruneisen_parameter": null, "slope_cm-1_per_GPa": null, "kinetic_energy_and_motion": "O 89%"}, {"frequency_cm-1": 229, "symmetry": "B3u", "allowed_in": "infrared", "gruneisen_parameter": null, "slope_cm-1_per_GPa": null, "kinetic_energy_and_motion": "Sn 54%, O 31%"}, {"frequency_cm-1": 231, "symmetry": "B1u", "allowed_in": "infrared", "gruneisen_parameter": null, "slope_cm-1_per_GPa": null, "kinetic_energy_and_motion": "Ti 66%, O 34%; stretches Ti–O"}, {"frequency_cm-1": 232, "symmetry": "B2g", "allowed_in": "Raman", "gruneisen_parameter": null, "slope_cm-1_per_GPa": null, "kinetic_energy_and_motion": "Ti 64%, O 27%; stretches Ti–O"}, {"frequency_cm-1": 248, "symmetry": "B2u", "allowed_in": "infrared", "gruneisen_parameter": null, "slope_cm-1_per_GPa": null, "kinetic_energy_and_motion": "O 67%, Sn 28%"}, {"frequency_cm-1": 252, "symmetry": "B2g", "allowed_in": "Raman", "gruneisen_parameter": null, "slope_cm-1_per_GPa": null, "kinetic_energy_and_motion": "O 67%, Sn 22%"}, {"frequency_cm-1": 257, "symmetry": "Au", "allowed_in": "neither Raman nor infrared", "gruneisen_parameter": null, "slope_cm-1_per_GPa": null, "kinetic_energy_and_motion": "O 100%"}, {"frequency_cm-1": 257, "symmetry": "B1g", "allowed_in": "Raman", "gruneisen_parameter": null, "slope_cm-1_per_GPa": null, "kinetic_energy_and_motion": "O 100%"}, {"frequency_cm-1": 260, "symmetry": "B3g", "allowed_in": "Raman", "gruneisen_parameter": null, "slope_cm-1_per_GPa": null, "kinetic_energy_and_motion": "Ti 89%"}, {"frequency_cm-1": 268, "symmetry": "Ag", "allowed_in": "Raman", "gruneisen_parameter": null, "slope_cm-1_per_GPa": null, "kinetic_energy_and_motion": "Ti 72%, O 15%"}, {"frequency_cm-1": 283, "symmetry": "B1u", "allowed_in": "infrared", "gruneisen_parameter": null, "slope_cm-1_per_GPa": null, "kinetic_energy_and_motion": "O 46%, Sn 32%, Ti 21%"}, {"frequency_cm-1": 297, "symmetry": "B3g", "allowed_in": "Raman", "gruneisen_parameter": null, "slope_cm-1_per_GPa": null, "kinetic_energy_and_motion": "O 98%"}, {"frequency_cm-1": 299, "symmetry": "B2g", "allowed_in": "Raman", "gruneisen_parameter": null, "slope_cm-1_per_GPa": null, "kinetic_energy_and_motion": "O 98%"}, {"frequency_cm-1": 306, "symmetry": "B3u", "allowed_in": "infrared", "gruneisen_parameter": null, "slope_cm-1_per_GPa": null, "kinetic_energy_and_motion": "O 97%"}, {"frequency_cm-1": 317, "symmetry": "B2u", "allowed_in": "infrared", "gruneisen_parameter": null, "slope_cm-1_per_GPa": null, "kinetic_energy_and_motion": "O 97%"}, {"frequency_cm-1": 326, "symmetry": "B3u", "allowed_in": "infrared", "gruneisen_parameter": null, "slope_cm-1_per_GPa": null, "kinetic_energy_and_motion": "Ti 68%, O 26%"}, {"frequency_cm-1": 329, "symmetry": "B3g", "allowed_in": "Raman", "gruneisen_parameter": null, "slope_cm-1_per_GPa": null, "kinetic_energy_and_motion": "Ti 78%"}, {"frequency_cm-1": 337, "symmetry": "B1g", "allowed_in": "Raman", "gruneisen_parameter": null, "slope_cm-1_per_GPa": null, "kinetic_energy_and_motion": "O 100%"}, {"frequency_cm-1": 340, "symmetry": "B2g", "allowed_in": "Raman", "gruneisen_parameter": null, "slope_cm-1_per_GPa": null, "kinetic_energy_and_motion": "Ti 73%"}, {"frequency_cm-1": 341, "symmetry": "B1u", "allowed_in": "infrared", "gruneisen_parameter": null, "slope_cm-1_per_GPa": null, "kinetic_energy_and_motion": "Ti 58%, O 22%, Sn 19%"}, {"frequency_cm-1": 347, "symmetry": "Au", "allowed_in": "neither Raman nor infrared", "gruneisen_parameter": null, "slope_cm-1_per_GPa": null, "kinetic_energy_and_motion": "O 100%"}, {"frequency_cm-1": 350, "symmetry": "B2u", "allowed_in": "infrared", "gruneisen_parameter": null, "slope_cm-1_per_GPa": null, "kinetic_energy_and_motion": "Ti 61%, O 34%"}, {"frequency_cm-1": 361, "symmetry": "B3u", "allowed_in": "infrared", "gruneisen_parameter": null, "slope_cm-1_per_GPa": null, "kinetic_energy_and_motion": "Ti 57%, O 31%"}, {"frequency_cm-1": 364, "symmetry": "B2u", "allowed_in": "infrared", "gruneisen_parameter": null, "slope_cm-1_per_GPa": null, "kinetic_energy_and_motion": "Ti 59%, O 29%"}, {"frequency_cm-1": 365, "symmetry": "B1u", "allowed_in": "infrared", "gruneisen_parameter": null, "slope_cm-1_per_GPa": null, "kinetic_energy_and_motion": "Ti 77%, Sn 20%"}, {"frequency_cm-1": 376, "symmetry": "Ag", "allowed_in": "Raman", "gruneisen_parameter": null, "slope_cm-1_per_GPa": null, "kinetic_energy_and_motion": "Ti 71%, O 22%"}, {"frequency_cm-1": 377, "symmetry": "B2g", "allowed_in": "Raman", "gruneisen_parameter": null, "slope_cm-1_per_GPa": null, "kinetic_energy_and_motion": "O 96%; stretches Ti–O"}, {"frequency_cm-1": 396, "symmetry": "B3g", "allowed_in": "Raman", "gruneisen_parameter": null, "slope_cm-1_per_GPa": null, "kinetic_energy_and_motion": "O 91%; stretches Ti–O"}, {"frequency_cm-1": 396, "symmetry": "B2g", "allowed_in": "Raman", "gruneisen_parameter": null, "slope_cm-1_per_GPa": null, "kinetic_energy_and_motion": "O 91%; stretches Ti–O"}, {"frequency_cm-1": 402, "symmetry": "Au", "allowed_in": "neither Raman nor infrared", "gruneisen_parameter": null, "slope_cm-1_per_GPa": null, "kinetic_energy_and_motion": "O 100%"}, {"frequency_cm-1": 403, "symmetry": "B3u", "allowed_in": "infrared", "gruneisen_parameter": null, "slope_cm-1_per_GPa": null, "kinetic_energy_and_motion": "O 88%; stretches Ti–O"}, {"frequency_cm-1": 407, "symmetry": "B1g", "allowed_in": "Raman", "gruneisen_parameter": null, "slope_cm-1_per_GPa": null, "kinetic_energy_and_motion": "O 100%"}, {"frequency_cm-1": 410, "symmetry": "Ag", "allowed_in": "Raman", "gruneisen_parameter": null, "slope_cm-1_per_GPa": null, "kinetic_energy_and_motion": "Ti 81%, O 19%; stretches Ti–O"}, {"frequency_cm-1": 413, "symmetry": "B2u", "allowed_in": "infrared", "gruneisen_parameter": null, "slope_cm-1_per_GPa": null, "kinetic_energy_and_motion": "O 75%, Ti 24%; stretches Ti–O"}, {"frequency_cm-1": 424, "symmetry": "B1g", "allowed_in": "Raman", "gruneisen_parameter": null, "slope_cm-1_per_GPa": null, "kinetic_energy_and_motion": "O 100%"}, {"frequency_cm-1": 438, "symmetry": "B2g", "allowed_in": "Raman", "gruneisen_parameter": null, "slope_cm-1_per_GPa": null, "kinetic_energy_and_motion": "O 100%; stretches Ti–O"}, {"frequency_cm-1": 446, "symmetry": "B3g", "allowed_in": "Raman", "gruneisen_parameter": null, "slope_cm-1_per_GPa": null, "kinetic_energy_and_motion": "O 100%; stretches Ti–O"}, {"frequency_cm-1": 453, "symmetry": "B1u", "allowed_in": "infrared", "gruneisen_parameter": null, "slope_cm-1_per_GPa": null, "kinetic_energy_and_motion": "O 96%; stretches Ti–O"}, {"frequency_cm-1": 463, "symmetry": "B3u", "allowed_in": "infrared", "gruneisen_parameter": null, "slope_cm-1_per_GPa": null, "kinetic_energy_and_motion": "O 86%; stretches Ti–O"}, {"frequency_cm-1": 465, "symmetry": "B3g", "allowed_in": "Raman", "gruneisen_parameter": null, "slope_cm-1_per_GPa": null, "kinetic_energy_and_motion": "O 100%; stretches Ti–O and Sn–O"}, {"frequency_cm-1": 468, "symmetry": "B2g", "allowed_in": "Raman", "gruneisen_parameter": null, "slope_cm-1_per_GPa": null, "kinetic_energy_and_motion": "O 99%; stretches Sn–O"}, {"frequency_cm-1": 471, "symmetry": "B2u", "allowed_in": "infrared", "gruneisen_parameter": null, "slope_cm-1_per_GPa": null, "kinetic_energy_and_motion": "O 70%, Ti 27%; stretches Ti–O"}, {"frequency_cm-1": 475, "symmetry": "B3u", "allowed_in": "infrared", "gruneisen_parameter": null, "slope_cm-1_per_GPa": null, "kinetic_energy_and_motion": "O 79%, Ti 20%; stretches Ti–O"}, {"frequency_cm-1": 477, "symmetry": "B2u", "allowed_in": "infrared", "gruneisen_parameter": null, "slope_cm-1_per_GPa": null, "kinetic_energy_and_motion": "O 98%; stretches Sn–O"}, {"frequency_cm-1": 483, "symmetry": "B1u", "allowed_in": "infrared", "gruneisen_parameter": null, "slope_cm-1_per_GPa": null, "kinetic_energy_and_motion": "O 97%; stretches Ti–O"}, {"frequency_cm-1": 484, "symmetry": "B3g", "allowed_in": "Raman", "gruneisen_parameter": null, "slope_cm-1_per_GPa": null, "kinetic_energy_and_motion": "O 96%; stretches Ti–O"}, {"frequency_cm-1": 499, "symmetry": "Ag", "allowed_in": "Raman", "gruneisen_parameter": null, "slope_cm-1_per_GPa": null, "kinetic_energy_and_motion": "O 93%; stretches Ti–O"}, {"frequency_cm-1": 512, "symmetry": "B3u", "allowed_in": "infrared", "gruneisen_parameter": null, "slope_cm-1_per_GPa": null, "kinetic_energy_and_motion": "O 95%; stretches Sn–O"}, {"frequency_cm-1": 517, "symmetry": "B3g", "allowed_in": "Raman", "gruneisen_parameter": null, "slope_cm-1_per_GPa": null, "kinetic_energy_and_motion": "O 95%; stretches Sn–O"}, {"frequency_cm-1": 520, "symmetry": "B2u", "allowed_in": "infrared", "gruneisen_parameter": null, "slope_cm-1_per_GPa": null, "kinetic_energy_and_motion": "O 95%; stretches Sn–O"}, {"frequency_cm-1": 545, "symmetry": "Ag", "allowed_in": "Raman", "gruneisen_parameter": null, "slope_cm-1_per_GPa": null, "kinetic_energy_and_motion": "O 95%; stretches Ti–O"}, {"frequency_cm-1": 567, "symmetry": "B1u", "allowed_in": "infrared", "gruneisen_parameter": null, "slope_cm-1_per_GPa": null, "kinetic_energy_and_motion": "O 97%; stretches Ti–O and Sn–O"}, {"frequency_cm-1": 569, "symmetry": "B1u", "allowed_in": "infrared", "gruneisen_parameter": null, "slope_cm-1_per_GPa": null, "kinetic_energy_and_motion": "O 96%; stretches Ti–O"}, {"frequency_cm-1": 574, "symmetry": "B2g", "allowed_in": "Raman", "gruneisen_parameter": null, "slope_cm-1_per_GPa": null, "kinetic_energy_and_motion": "O 94%; stretches Sn–O and Ti–O"}, {"frequency_cm-1": 576, "symmetry": "Ag", "allowed_in": "Raman", "gruneisen_parameter": null, "slope_cm-1_per_GPa": null, "kinetic_energy_and_motion": "O 96%; stretches Ti–O"}, {"frequency_cm-1": 576, "symmetry": "B3u", "allowed_in": "infrared", "gruneisen_parameter": null, "slope_cm-1_per_GPa": null, "kinetic_energy_and_motion": "O 92%; stretches Sn–O and Ti–O"}, {"frequency_cm-1": 583, "symmetry": "B2u", "allowed_in": "infrared", "gruneisen_parameter": null, "slope_cm-1_per_GPa": null, "kinetic_energy_and_motion": "O 93%; stretches Sn–O and Ti–O"}, {"frequency_cm-1": 586, "symmetry": "B1u", "allowed_in": "infrared", "gruneisen_parameter": null, "slope_cm-1_per_GPa": null, "kinetic_energy_and_motion": "O 98%; stretches Sn–O and Ti–O"}, {"frequency_cm-1": 587, "symmetry": "Ag", "allowed_in": "Raman", "gruneisen_parameter": null, "slope_cm-1_per_GPa": null, "kinetic_energy_and_motion": "O 99%; stretches Ti–O and Sn–O"}, {"frequency_cm-1": 596, "symmetry": "Ag", "allowed_in": "Raman", "gruneisen_parameter": null, "slope_cm-1_per_GPa": null, "kinetic_energy_and_motion": "O 94%; stretches Sn–O"}, {"frequency_cm-1": 689, "symmetry": "B1u", "allowed_in": "infrared", "gruneisen_parameter": null, "slope_cm-1_per_GPa": null, "kinetic_energy_and_motion": "O 85%; stretches Ti–O"}, {"frequency_cm-1": 698, "symmetry": "Ag", "allowed_in": "Raman", "gruneisen_parameter": null, "slope_cm-1_per_GPa": null, "kinetic_energy_and_motion": "O 80%, Ti 16%; stretches Ti–O"}, {"frequency_cm-1": 710, "symmetry": "B1u", "allowed_in": "infrared", "gruneisen_parameter": null, "slope_cm-1_per_GPa": null, "kinetic_energy_and_motion": "O 99%; stretches Ti–O"}, {"frequency_cm-1": 711, "symmetry": "Ag", "allowed_in": "Raman", "gruneisen_parameter": null, "slope_cm-1_per_GPa": null, "kinetic_energy_and_motion": "O 99%; stretches Ti–O and Sn–O"}, {"frequency_cm-1": 733, "symmetry": "Ag", "allowed_in": "Raman", "gruneisen_parameter": null, "slope_cm-1_per_GPa": null, "kinetic_energy_and_motion": "O 69%, Ti 29%; stretches Ti–O"}, {"frequency_cm-1": 746, "symmetry": "B1u", "allowed_in": "infrared", "gruneisen_parameter": null, "slope_cm-1_per_GPa": null, "kinetic_energy_and_motion": "O 69%, Ti 30%; stretches Ti–O"}, {"frequency_cm-1": 769, "symmetry": "B1u", "allowed_in": "infrared", "gruneisen_parameter": null, "slope_cm-1_per_GPa": null, "kinetic_energy_and_motion": "O 97%; stretches Ti–O"}, {"frequency_cm-1": 773, "symmetry": "Ag", "allowed_in": "Raman", "gruneisen_parameter": null, "slope_cm-1_per_GPa": null, "kinetic_energy_and_motion": "O 100%; stretches Ti–O"}, {"frequency_cm-1": 794, "symmetry": "Ag", "allowed_in": "Raman", "gruneisen_parameter": null, "slope_cm-1_per_GPa": null, "kinetic_energy_and_motion": "O 100%; stretches Ti–O"}], "bulk_modulus_GPa": 223, "percent_change_of_axes_for_1_percent_of_volume": {"a": 0.41, "b": 0.4, "c": 0.2}}, "structure": {"cell": {"a": 6.573, "b": 6.572, "c": 15.153}, "sites": [["Ti", "2a", 0, 0, 0], ["Ti", "4k", 0, 0, 0.4005], ["Ti", "4l", 0, 0.5, 0.0971], ["Ti", "4l", 0, 0.5, 0.2982], ["Sn", "2c", 0.5, 0, 0.5], ["Sn", "4k", 0, 0, 0.2], ["O", "4g", 0.3055, 0, 0], ["O", "4j", 0, 0.1879, 0.5], ["O", "8n", 0, 0.1994, 0.0951], ["O", "8n", 0, 0.2005, 0.3036], ["O", "8o", 0.2998, 0, 0.3956], ["O", "8o", 0.312, 0, 0.1984]], "relaxed_in": "r²SCAN", "starting_structure": "a calculated one from the Materials Project"}, "ground_state": {"method": "r²SCAN", "program": "dft", "energy_above_hull_meV_per_atom": 37, "magnetic_order": "none"}, "notes_on_the_results": {"notes": ["An imaginary frequency means that in r²SCAN the crystal would distort along that vibration. Moving the atoms along the vibration at 78i cm⁻¹ would lower the space group to Amm2.", "No shift counts as a value, since the structure is unstable as calculated.", "Its harmonic spectrum, by frozen waves, has a mode of 81i cm⁻¹ at q = (1, 0, 1/2), so the crystal may distort at 0 K, and all of this is for the undistorted structure."]}, "run_times": {"this_property": ["r²SCAN relaxation in a fixed cell, 6 runs (30 atoms, 120 k-points): from 17 s (2 steps) to 35 s (4 steps) on 16 vCPUs (AMD EPYC), summing to 2.4 min.", "r²SCAN DFPT Γ-point phonons with their ground state, 3 runs (30 atoms, 50 k-points): 57 to 93 s each on 16 vCPUs (AMD EPYC), summing to 3.5 min.", "Together these used 95 vCPU-minutes."]}}